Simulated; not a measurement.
{"subject": "Diffusion of one Ru adatom on one layer of pseudomorphic Cu on Co(0001)", "series": ["Adatoms on one layer of pseudomorphic Cu on Co(0001), in which the adatom changes", "Ru adatoms on Co(0001), with a pseudomorphic cap beneath them, in which the cap changes"], "substrate": "The cell has Co₄₈Cu₁₆ and one adatom, in 10.06 × 10.06 Å at 60°, and is 22.0 Å high. It was cut from the hcp crystal (a = 2.516 Å in RPBE, and r²SCAN+rVV10's c/a of 1.626), with close-packed rows along x, and its lowest 32 atoms are held. The added element's arrangement is a chosen model, begun on the sites that continue the metal's own stacking, and wasn't compared with others, such as mixed, clustered or misfitted ones. In RPBE the slab's moments of over 0.3 μB are all parallel. The clean slab was relaxed in each semilocal method, also from one random shake, which found nothing lower by over 0.02 eV. No other reconstruction was tried, whatever the real face does.", "method": {"RPBE": "Plane-wave PAW in the DFT code, with a cutoff of 420 eV (the middle of a smooth one), 3 × 3 k-points centred on Γ, Gaussian smearing of 0.15 eV extrapolated to zero, and a dipole correction. Spin is collinear, with a free moment. Each site and saddle is converged to 0.03 eV/Å on DFT's own forces, and each saddle's DFT curvature along its path is negative or nearly zero, unless a doubt says otherwise. Forces had an SCF tolerance of 1e-6 eV an atom, which is looser than the default. Each energy had the default, and the program's search for lower electronic states. In a magnetic slab that search keeps the order of the slab's moments.", "r²SCAN+rVV10": "Converged in the same way at its own lattice constant (-2.1%), with a cutoff of 510 eV. Its points began at RPBE's, and it had no search of its own for other sites or paths.", "search": "The learned potential PET-OMat-S v1.0.0, corrected to this case's 13 RPBE points, proposed the structures. From 6 unlike places it found 1 site and traced 2 paths between sites, and 6 exchanges with one surface atom, of which DFT followed the lowest if it came within about 0.6 eV of the hops. Every energy here is DFT's, but which sites a saddle joins, and the stability of each point in other directions, rest on that corrected potential. An exchange that DFT didn't follow can still end far below the adatom's lowest site.", "left_out": "The energies have no zero-point or thermal part, and no spin–orbit coupling. The cell is neutral, and the surface has no defects but those named."}, "known_errors": ["No measurement on a strained, capped, alloyed or partly covered metal was compared. Against 87 measured barriers on flat faces, mostly of metals, r²SCAN+rVV10's median error is 26% (0.08 eV), more often too high than too low, which misses our mark of 20%. Between cases that share an adatom or a substrate and differ by over 0.1 eV, it has the right order in 169 of 186 pairs, with a mean error of 47% of the mean difference. The measurements have errors too, and those of different laboratories sometimes differ severalfold. On the 67 that all three have, the median errors are 25% in r²SCAN+rVV10, 26% in PBEsol and 19% in RPBE.", "Against 26 measured adsorption energies of metal atoms, nearly all on metals, r²SCAN+rVV10's median error is 26% (0.53 eV; always guessing the measured median gives 15%), and it binds too strongly in 21. That misses our mark of 10%.", "A harder search from other starts, begun on another potential, was made for 24 random cases of this sort. It changed none of 31 barriers by over 0.03 eV, and 2 more had a value in only one of the searches. Rearranged structures are only met by chance, and it met one over 0.1 eV below the usual search's lowest in 1 of those cases. In one its lowest site was 1.6 eV (20%) higher.", "In 15 random cases on flat metals, two more layers with a finer k-mesh and more vacuum changed barriers by a mean of 0.01 eV (2% of their mean size) and at most 0.03 eV, and adsorption energies by a mean of 0.04 eV (1% or less of their mean size) and at most 0.14 eV. In 1 case the larger cell gave no barrier. In one more the two cells' lowest sites were unlike structures, 2.8 eV apart.", "In 11 random cases on flat metals, a wider cell changed barriers by a mean of 0.01 eV (3% of their mean size) and at most 0.07 eV, and adsorption energies by a mean of 0.04 eV (1% of their mean size) and at most 0.11 eV. In one more the two cells' lowest sites were unlike structures, 1.1 eV apart."], "meanings": "An adsorption energy is from the clean slab and the free atom, and is negative where the atom binds. A barrier for hopping is the highest saddle on the lowest route that was found from the adatom's lowest site to a copy of it, less that site's energy. A structure counts as rearranged, and not as a site, if an atom of the slab has left its place, or if the adatom lies over 2 Å below where it would touch the slab from above (by covalent radii).", "energies_eV": {"barrier for hopping, in the easiest direction": {"RPBE": 0.02, "r²SCAN+rVV10": 0.028}, "adsorption energy": {"RPBE": -2.862, "r²SCAN+rVV10": -3.655}}, "rates_per_second": {"about": "At 25, 100, 250 and 400 °C, for crossing one copy of that saddle from the site that its barrier counts from, by transition-state theory with no tunnelling or recrossing. Every method takes RPBE's prefactors, which treat the adatom alone, on a held slab, as a quantum harmonic oscillator. The prefactors haven't been checked against measurements, and an error of 0.1 eV in a barrier changes a rate 49-fold at 25 °C and 5.6-fold at 400 °C.", "hopping, in the easiest direction": {"prefactor": "1.5e12, 1.5e12, 1.5e12, 1.5e12 (from vibrations of 1.1, 2.8 and 4.8 THz at the site, and 2.1 and 4.8 THz across the saddle)", "RPBE": "6.9e11, 8.0e11, 9.6e11, 1.1e12", "r²SCAN+rVV10": "5.1e11, 6.3e11, 8.0e11, 9.2e11"}}, "routes_in_RPBE": {"barrier for hopping, in the easiest direction": "Routes of this height span the whole plane. On the corrected potential one of them has 2 moves, of 1.2 and 1.3 Å, and advances by (1.2, -2.2) Å."}, "sites_and_saddles_in_RPBE": {"lowest site": {"place": "a bridge", "nearest_neighbours_A": "2 Cu at 2.42, 1 Cu at 2.71, 1 Cu at 2.78", "height_over_the_clean_slab's_outermost_atom_A": 1.91, "most_displaced_atom_of_the_slab": "Cu, by 0.17 Å", "adatom's_Bader_charge_e": 0.04, "adatom's_Hirshfeld_moment_muB_along_the_top_layer's": 2.37, "change_in_the_work_function_eV": -0.52, "atoms_around_the_adatom_A": "Ru 0.00 0.00 0.00; Cu -1.34 0.05 -2.01; Cu 1.34 0.05 -2.02; Cu 0.00 -2.07 -1.76; Cu 0.00 2.16 -1.75; Cu 2.52 -2.14 -1.88; Cu -2.53 -2.14 -1.88; Cu 2.53 2.24 -1.89; Cu -2.53 2.24 -1.89; Co 0.00 0.78 -4.08"}, "saddle of the hop": {"energy_over_the_lowest_site_eV": 0.02, "place": "an hcp hollow (above an atom of the second layer)", "nearest_neighbours_A": "1 Cu at 2.46, 2 Cu at 2.47", "height_over_the_clean_slab's_outermost_atom_A": 1.93, "most_displaced_atom_of_the_slab": "Cu, by 0.06 Å", "adatom's_Bader_charge_e": 0.05, "adatom's_Hirshfeld_moment_muB_along_the_top_layer's": 2.42, "change_in_the_work_function_eV": -0.54, "adatom's_rough_share_of_the_motion_along_the_path": 0.79, "atoms_around_the_adatom_A": "Ru 0.00 0.00 0.00; Cu 1.27 -0.73 -1.97; Cu -1.31 -0.72 -1.96; Cu -0.02 1.51 -1.96; Cu -0.02 -2.87 -1.87; Cu 2.48 1.47 -1.87; Cu -2.53 1.47 -1.88; Co -0.02 0.02 -4.10"}}, "clean_surface": {"work_function_eV": {"RPBE": 4.74, "r²SCAN+rVV10": 5.11}, "top_layer's_d_band_centre_from_the_Fermi_level_eV": {"RPBE": {"Cu": -2.39}}, "largest_Hirshfeld_moment_of_an_atom_muB": {"RPBE": 1.82, "r²SCAN+rVV10": 1.88}}, "free_atom": {"moment_muB": {"RPBE": 4.0, "r²SCAN+rVV10": 4.0}}, "run_times": ["r²SCAN+rVV10 relaxation of a bulk metal in the DFT code (2 atoms): 14 s on 8 vCPUs (AMD EPYC).", "r²SCAN+rVV10 relaxation of a clean slab (64 atoms): 327 s on 16 vCPUs (AMD EPYC).", "RPBE relaxation of a bulk metal in the DFT code (2 atoms): 13 s on 8 vCPUs (AMD EPYC).", "RPBE relaxation of a clean slab, 2 runs (64 atoms): 25 to 167 s each on 16 vCPUs (AMD EPYC).", "search for sites and paths on the learned potential PET-OMat-S v1.0.0 (65 atoms): 129 s on 8 vCPUs (AMD EPYC).", "RPBE single points that steer the search in the DFT code, 3 runs (65 atoms): 63 to 595 s each on 16 vCPUs (AMD EPYC, Intel Xeon).", "search for sites and paths on the learned potential PET-OMat-S v1.0.0, corrected to the DFT points so far, 4 runs (65 atoms): 53 to 183 s each on 8 vCPUs (AMD EPYC, Intel Xeon).", "RPBE points that settle a minimum, and its search for lower states, in the DFT code (65 atoms): 569 s on 16 vCPUs (Intel Xeon).", "RPBE points that settle a saddle, and its search for lower states, in the DFT code, 2 runs (65 atoms): 875 to 1,216 s each on 16 vCPUs (Intel Xeon).", "RPBE single point of a clean slab, with the search for lower states, in the DFT code (64 atoms): 338 s on 16 vCPUs (AMD EPYC).", "RPBE states of a free atom in the DFT code (1 atoms): 16 s on 8 vCPUs (AMD EPYC).", "RPBE single points for the adatom's vibrations in the DFT code, 2 runs (65 atoms): 263 to 622 s each on 16 vCPUs (AMD EPYC, Intel Xeon).", "r²SCAN+rVV10 single point of a clean slab, with the search for lower states, in the DFT code (64 atoms): 433 s on 16 vCPUs (Intel Xeon).", "r²SCAN+rVV10 states of a free atom in the DFT code (1 atoms): 43 s on 8 vCPUs (AMD EPYC).", "r²SCAN+rVV10 points that settle a minimum, and its search for lower states, in the DFT code (65 atoms): 425 s on 16 vCPUs (AMD EPYC).", "r²SCAN+rVV10 points that settle a saddle, and its search for lower states, in the DFT code, 2 runs (65 atoms): 723 to 901 s each on 16 vCPUs (AMD EPYC, Intel Xeon)."]}